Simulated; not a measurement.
{"fragment": "AlH(hfac)", "formula": "AlC5H2O2F6", "abbreviations": {"hfac": "hexafluoroacetylacetonate, C5HO2F6"}, "face": "Cu(111)", "about": "Part of a network of reactions for the thermal atomic layer deposition of Cu on itself. The slab was cut from the crystal at rev-vdW-DF2's lattice (a = 3.608 Å), and is 6.2 Å thick, with its lowest 50% of atoms held. In rev-vdW-DF2's tests of this slab with Cl, CO and an adatom, a finer k-mesh than the energies' moved an energy of adsorption by up to 0.02 eV (1.4%), a wider cell (where the site was the same) by 0.03 eV (2.2%), and more held layers by 0.04 eV (3.0%), where the percentages are of those energies' mean size.", "method": "Plane-wave PAW DFT. rev-vdW-DF2 made the structures and vibrations, from starts that learned potentials proposed, and r²SCAN+rVV10, optB88-vdW and RPBE are single points on those structures. optB88-vdW is close kin to rev-vdW-DF2, so their agreement shows little, and RPBE has no dispersion, so it binds large fragments too weakly. A star marks what is adsorbed. Each fragment is alone in its cell on a clean face, where a film that grows is crowded and rough. Energies are electronic, with no zero-point energy unless they say so. The slab is Cu100, with its lowest 50 atoms held, in a cell of 1.41 nm² by 25 Å, with a dipole correction. Its k-mesh is 2×2 shifted for structures and 3×3 shifted for energies, which are extrapolated from a Gaussian smearing of 0.2 eV. Each energy had a search for lower electronic states. rev-vdW-DF2's also tested for a magnet, and the other methods have spin only where it found one. Free molecules and solids were relaxed in rev-vdW-DF2 too, in cells and meshes of their own, and each method has one cutoff for them and the slab. Atoms count as bonded within 1.22 times the sum of their covalent radii plus 0.1 Å, and hollows of different stacking aren't told apart. Wavenumbers are with the slab held still, so by the reduced mass the stretch of a bond to one of its atoms is too low, by up to about half where that atom is much the lighter.", "search": "The learned potential PET-MAD relaxed 112 starts, which were made by docking it at random sites. It then tried 96 changes to the lowest. Another learned potential relaxed 144 more starts. DFT relaxed 4 of the proposed structures.", "known_errors": ["Against 9 binding energies of H, O and small molecules on Ru, Rh and Ir, derived from measurements, the mean absolute error was 0.33 eV (29% of the mean size) in rev-vdW-DF2, 0.49 (43%) in r²SCAN+rVV10, 0.33 (29%) in optB88-vdW and 0.29 (25%) in RPBE. In rev-vdW-DF2, all of them were too strong. RPBE's error is mostly that of NH₃ and two alkanes, which it binds too weakly or not at all. In rev-vdW-DF2, 7 differences between them of over 0.2 eV (0.61 on average) were 25% off, and 100% had the right sign. So rev-vdW-DF2 missed our pass mark (0.2 eV and 25%, with differences under 50% off and 85% right in sign). Trends between faces are barely tested. No measured case had a halogen, a precursor or a large ligand, or was on Mo or a compound.", "In all 26 whole reactions that were checked against tabulated enthalpies (of metal halides, carbonyls and RuO₄), all four methods put the way from the gaseous precursor to the film too far uphill, by a mean 1.6 to 1.9 eV a molecule (47% to 57% of the mean size). Their spread doesn't show this error, and how it's shared among the steps is unknown.", "A random 75 early fragments were searched again, about three times as hard and from another seed. In rev-vdW-DF2 that found a state over 0.1 eV lower (3% of a mean formation energy) in 6 of them, by at most 0.8 eV. The larger ones among them had had about 50 to 65 starts on PET-MAD, where later ones have 112."], "first_starts_that_became_something_else_on_PET-MAD": {"Al(hfac)* + H*": 21, "Al(CF2C(O)CHC(CF3)O)F* + H*": 3, "AlH(CF2C(O)CHC(CF3)O)F*": 3, "Al(Hhfac)*": 2, "others": 1}, "formation_energy_eV": {"reaction": "Al(solid) + 2 H2O(g) + 5 CH4(g) + 6 HF(g) → AlH(hfac)* + 14 H2(g)", "rev-vdW-DF2": 7.32, "r²SCAN+rVV10": 7.76, "optB88-vdW": 6.82, "RPBE": 9.91, "range": "3.09 eV, 39% of their mean size (0.94 eV without RPBE)", "signs": "agree"}, "in_rev-vdW-DF2": {"bonded": "Al to 3 Cu; H to 1 Cu", "bonds_to_the_slab_Å": {"Al1–Cu(s)": [2.43, 2.48, 2.51], "H2–Cu(s)": [1.69]}, "own_bonds_Å": {"Al1–H2": 1.73, "Al1–O3": 1.83, "O3–C4": 1.29, "C4–C5": 1.4, "C5–C7": 1.4, "Al1–O8": 1.83, "C7–O8": 1.29, "C7–C9": 1.53, "C9–F10": 1.35, "C9–F11": 1.35, "C9–F12": 1.35, "C4–C13": 1.53, "C13–F14": 1.35, "C13–F15": 1.35, "C13–F16": 1.35}, "bader_charge_e": 0.4, "bader_charges_e": {"Al1": 2.12, "O3": -1.27, "C4": 0.74, "C5": -0.0, "C7": 0.75, "O8": -1.27, "C9": 1.77, "F10": -0.62, "F11": -0.61, "F12": -0.63, "C13": 1.77, "F14": -0.63, "F15": -0.63, "F16": -0.61}, "work_function_eV": {"clean": 5.04, "with_it": 4.85}, "d_band_centre_of_the_bonded_atoms_when_clean_eV": -2.45, "largest_move_of_a_slab_atom_Å": 0.15, "wavenumbers_cm-1": "12 20 21 22 27 46 53 93 107 113 157 207 220 246 250 285 311 354 369 388 440 483 504 524 527 597 613 649 678 718 725 792 825 917 1054 1070 1080 1091 1105 1125 1147 1203 1280 1316 1382 1474 1507 3162", "poses_and_their_eV_above_it_on_the_structures_mesh": [["Al to 3 Cu; H to 1 Cu", 0.0], ["Al to 3 Cu; H to 1 Cu", 0.03], ["Al to 3 Cu; H to 1 Cu; C to 1 Cu", 0.34]], "structure_Å": "Al1 0.00 0.00 1.98; H2 -0.04 -1.72 1.83; O3 -1.34 0.51 3.12; C4 -1.20 1.48 3.97; C5 0.02 2.02 4.39; H6 0.03 2.84 5.10; C7 1.23 1.46 3.97; O8 1.35 0.48 3.13; C9 2.56 1.97 4.50; F10 3.30 2.49 3.49; F11 3.27 0.97 5.06; F12 2.40 2.94 5.43; C13 -2.52 2.01 4.51; F14 -3.25 2.56 3.51; F15 -2.34 2.96 5.45; F16 -3.25 1.01 5.05; Cu(s) -0.04 -1.59 0.15; Cu(s) -1.32 0.71 -0.04; Cu(s) 1.23 0.72 -0.05"}, "run_times": ["a search for a fragment's poses with the learned potential PET-MAD (116 atoms): 1,650 s on 16 vCPUs (AMD EPYC).", "relaxations with a learned potential, and not DFT (116 atoms): 43 s on one shared H100.", "rev-vdW-DF2 relaxation of a slab, 5 runs (100 to 116 atoms): 52 to 1,097 s each on 16 vCPUs (AMD EPYC, Intel Xeon).", "rev-vdW-DF2 single point on a slab, with a search for lower electronic states, 3 runs (100 to 116 atoms): 39 to 1,811 s each on 16 vCPUs (AMD EPYC, Intel Xeon).", "r²SCAN+rVV10 single point on a slab, with a search for lower electronic states, 2 runs (100 to 116 atoms): 264 to 367 s each on 16 vCPUs (AMD EPYC).", "optB88-vdW single point on a slab, with a search for lower electronic states, 2 runs (100 to 116 atoms): 194 to 358 s each on 16 vCPUs (Intel Xeon).", "RPBE single point on a slab, with a search for lower electronic states, 2 runs (100 to 116 atoms): 118 to 131 s each on 16 vCPUs (Intel Xeon).", "rev-vdW-DF2 force constants of an adsorbate by finite differences in the DFT code, 3 runs (116 atoms): 1,097 to 1,251 s each on 16 vCPUs (AMD EPYC)."]}